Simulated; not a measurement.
{"formula": "RaCe2VO5", "space_group": "Immm", "property": "effective masses", "method": {"name": "r²SCAN+U without spin–orbit coupling or phonons, as the bare bands' conductivity masses, averaged over each edge's carriers at 300 K", "program": "The DFT code and BoltzTraP2 26.3.1"}, "notes": ["A carrier's mass is the harmonic mean over directions.", "The distance to the next band is the least at one k-point, among the states within 0.1 eV of the edge.", "The masses are averaged over magnetic domains.", "Spin–orbit coupling on its heavy atoms can change the masses markedly.", "The moments are held in their order, which a real crystal may have lost at 300 K. Another order, even of nearly the same energy, can halve or double a heavy mass.", "These masses can depend strongly on the U, and with the same U two codes differed by a quarter in one of our tests. Real carriers in such a crystal may hop as small polarons, which are left out.", "The remaining notes are on the crystal's structure and ground state.", "Nearly all the compounds of Ra from which the hull is built are copies of like elements' compounds, so a missing competing phase is likelier than usual.", "In our tests on oxides, the gap in r²SCAN with a U missed measured ones by 0.5 eV on average, and was about as often too wide as too narrow.", "r²SCAN+U can choose the wrong magnetic order, or give one to a crystal that really has none."], "caution": "Some of these results are doubtful; see the notes after them.", "values": {"electron_mass_mₑ": 1.1, "electron_masses_by_direction_mₑ": {"along c": 0.69, "along b": 0.94, "along a": 4.1}, "electron_density_of_states_mass_mₑ": 1.3, "effective_density_of_conduction_states_at_300_K_per_cm3": 3.8e+19, "distance_to_the_next_conduction_band_of_its_spin_eV": 0.25, "hole_mass_mₑ": 8.4, "hole_masses_by_direction_mₑ": {"along a": 6.2, "along c": 7.0, "along b": 18}, "hole_density_of_states_mass_mₑ": 9.4, "effective_density_of_valence_states_at_300_K_per_cm3": 7.2e+20, "distance_to_the_next_valence_band_of_its_spin_eV": 0.02}, "structure": {"cell": {"a": 3.994, "b": 6.021, "c": 11.66}, "sites": [["Ra", "2a", 0, 0, 0], ["Ce", "4j", 0.5, 0, 0.2955], ["V", "2c", 0.5, 0.5, 0], ["O", "2d", 0.5, 0, 0.5], ["O", "8l", 0, 0.2353, 0.356]], "relaxed_in": "r²SCAN+U (U = 1 eV on Ce and 1 eV on V)", "starting_structure": "a guess, made by putting other elements into another crystal's structure, with its cell estimated from like compounds, by learned potentials and a fit to DFT's volumes"}, "ground_state": {"method": "r²SCAN+U", "program": "dft", "energy_above_hull_meV_per_atom": 9, "magnetic_order": "antiferromagnetic"}, "notes_on_the_results": {"notes": ["The gap of these bands, 0.47 eV, is well under HSE06's, 1.25, but HSE06 can overstate the gaps of such compounds, so either may be the nearer.", "The real crystal may be a metal, without these band edges.", "The conduction band may be cerium's 4f, which r²SCAN misplaces.", "The magnetic cell is twice as large as the crystal's primitive cell. That folds the bands, so the next band can be the same one, brought from another wavevector.", "The remaining notes are on the crystal's structure and ground state.", "The lowest calculated mixture of competing phases rests on the fitted energy of V, with which that metal's compounds are usually off by 0.1 eV for each of its atoms, and seldom by over 0.3. Alloys and other metal-rich compounds of V are left out in r²SCAN+U, and one of them might lower the mixture."], "on_the_method": {"known_error": "We have no test on magnets or on bands as narrow as its holes', whose masses depend strongly on the functional and the U, and whose real carriers often hop as small polarons."}}, "run_times": {"this_property": ["r²SCAN+U single point with band energies, 5 runs (18 atoms, 144 k-points, spin-polarised): from 77 s (bands at 278 k-points) to 3.6 min (bands at 320 k-points) on 16 vCPUs, summing to 12 min.", "BoltzTraP2, band interpolation and Boltzmann transport (18 atoms, 12 bands, 506 irreducible k-points): 10 s on 4 vCPUs (AMD EPYC).", "Together these used 3.2 vCPU-hours."]}}